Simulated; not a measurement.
{"formula": "Zr2Rh2Ge", "space_group": "C2/c", "property": "orbital make-up of the electronic states", "method": {"name": "r²SCAN, with Löwdin's projections of the states", "program": "our DFT code", "known_error": "In our tests on 61 crystals, our DFT code and VASP agreed within 0.05 eV on a centre and 1 point on a share nine times in ten, but another choice of orbitals often changes a share by 10 to 60% of itself, and typically moves a centre by 0.1 eV, or by 0.3 for an early metal's d and 0.7 for a metal's p."}, "notes": ["Our DFT code projects the states on free atoms' orbitals, made orthogonal by Löwdin's method, and our own script averages over energy, so counts and shares are approximate.", "A shell's centre is the mean energy of the middle 80% of its filled states, over all its element's atoms, and its marks are the means around their 10% and 90% points. Its count includes its share of the bonds, so a formally empty shell has one too.", "Energies are from the Fermi level, and states are counted down to −12 eV, or −17 for Zr 4d, Ge 4s and Ge 4p. A shell may have gaps between its marks, so its centre is a mean and needn't be a level. Weight in a distant band can pull a mark far out, and the centre too.", "Densities of states are of both spins, and are converged to about 5%, except beside narrow peaks and in dips. Those at the Fermi level are averaged over about 0.1 eV, so beside a steep edge they take in its tail.", "The rest of the states lies in shells that aren't named, such as most elements' outer s, or in no orbital, as between the atoms. Most metals' empty p shells aren't projected on, so their neighbours' counts and shares take in part of that weight."], "values": {"filled_shells": {"Zr 4d": {"electrons_per_atom": 2.9, "centre_eV": -2.36, "lower_mark_eV": -5.0, "upper_mark_eV": -0.3}, "Rh 4d": {"electrons_per_atom": 8.3, "centre_eV": -2.84, "lower_mark_eV": -4.5, "upper_mark_eV": -1.2}, "Ge 4s": {"electrons_per_atom": 1.3, "centre_eV": -9.47, "lower_mark_eV": -10.1, "upper_mark_eV": -4.8}, "Ge 4p": {"electrons_per_atom": 3.0, "centre_eV": -3.52, "lower_mark_eV": -5.3, "upper_mark_eV": -0.7}}, "states_at_the_fermi_level_per_eV_per_atom": 0.58, "mean_states_per_eV_per_atom_in_ranges_from_the_fermi_level": {"−1.5 to 0 eV": 0.77, "−0.3 to 0 eV": 0.72, "0 to 0.3 eV": 0.58, "0 to 1.5 eV": 0.62}, "shares_at_the_fermi_level_percent": {"Zr 4d": 51, "Rh 4d": 25, "Ge 4p": 11, "Ge 4s": 1, "the rest": 12}, "states_at_the_fermi_level_per_eV_per_atom_of_its_element": {"Zr 4d": 0.74, "Rh 4d": 0.36, "Ge 4s": 0.016, "Ge 4p": 0.33}}, "structure": {"cell": {"a": 9.364, "b": 5.718, "c": 6.794, "beta": 107.37}, "sites": [["Zr", "8f", 0.1614, 0.1138, 0.1598], ["Rh", "8f", 0.1216, 0.3829, 0.471], ["Ge", "4e", 0, 0.7273, 0.25]], "relaxed_in": "r²SCAN", "starting_structure": "a calculated one from the Alexandria database"}, "ground_state": {"method": "r²SCAN", "program": "our DFT code", "energy_above_hull_meV_per_atom": 80, "magnetic_order": "none"}, "notes_on_the_results": {"notes": ["Within 1.5 eV of the Fermi level the density of states, per eV and atom and averaged over about 0.1 eV, is highest (1.11) at the lower end of that range. Within 1.5 eV of the Fermi level it is lowest (0.52) at +0.95 eV."]}, "run_times": {"this_property": ["Our DFT code, r²SCAN single point with density of states (10 atoms, 384 k-points, 1,960-point k-mesh for the density of states): 50 s on 16 vCPUs (Intel Xeon)."]}}